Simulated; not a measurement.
{"formula": "Ga3O3(PO4)", "space_group": "R3m", "property": "band gap", "method": {"name": "HSE06, without phonons or spin–orbit coupling, but for the values that name the coupling", "program": "dft"}, "notes": ["Coordinates of k are in the reciprocal axes of the conventional cell."], "structure": {"cell": {"a": 7.904, "c": 6.739}, "sites": [["Ga", "9b", 0.1299, 0.8701, 0], ["P", "3a", 0, 0, 0.5895], ["O", "3a", 0, 0, 0.8238], ["O", "9b", 0.207, 0.793, 0.772], ["O", "9b", 0.2265, 0.7735, 0.1966]], "relaxed_in": "r²SCAN", "starting_structure": "a measured one from the Crystallography Open Database"}, "values": {"band_gap_eV": 5.43, "gap_type": "direct", "valence_top_at": "Γ", "conduction_bottom_at": "Γ", "least_direct_gap_eV": 5.43, "band_gap_with_spin_orbit_eV": 5.43}, "ground_state": {"method": "r²SCAN", "program": "dft", "energy_above_hull_meV_per_atom": 0, "band_gap_eV": 4.21, "magnetic_order": "none"}, "notes_on_the_results": {"notes": ["The valence bands are as high at the zone-boundary point k = (0.5, 0, 0.5), to within 0.01 eV.", "Spin–orbit coupling doesn't change the gap in r²SCAN on this structure, and so is taken not to change HSE06's."], "on_the_method": {"known_error": "In our tests on crystals other than halides to which it gave 4 to 6 eV, HSE06 missed 14 measured band gaps by 0.4 eV on average, nearly always too narrow, and 28 edges of absorption by as much, either way."}}, "run_times": {"this_property": ["HSE06 single point with band energies (11 atoms, 54 k-points, bands at 3 k-points): 27 s on 16 vCPUs (AMD EPYC).", "r²SCAN+SOC single point with band energies (11 atoms, 100 k-points, with a search for the band edges): 41 s on 16 vCPUs (Intel Xeon).", "Together these used 18 vCPU-minutes.", "Of these, the runs added for a study of the band edges with spin–orbit coupling used 11 vCPU-minutes."]}}